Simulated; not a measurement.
{"formula": "Y3Cu2Si4", "space_group": "C2/m", "property": "relaxed structure and formation energy", "method": {"name": "r²SCAN", "program": "dft", "known_error": "On alloys and other crystals with few anions or none in our tests, it missed measured formation enthalpies by 0.05 eV per atom and volumes by 1.5% on average. Its competing phases and elements may have used any of our builds. Put on one zero, their energies agreed within 0.13 meV per atom in nine of ten, but about one magnetic run in fifty ended in another state."}, "notes": ["A learned potential took the relaxation's first steps, and DFT finished it. No distortion of lower symmetry was looked for, except any that an order of spins or orbitals brings, so the crystal may be unstable against one.", "The hull is built from a list of measured and predicted phases of these elements, in the same method. Most of those were relaxed by a learned potential and then loosely by DFT, which in a few left the potential's cell as it was.", "In our tests the cohesive energies of 22 transition metals missed by 0.4 eV per atom on average, and a compound carries its elements' errors in proportion.", "The states at the Fermi level are averaged over about 0.1 eV.", "A label such as Y1 counts that element's sites, in the structure's order.", "The formation energy is relative to hcp Y (ferromagnetic in r²SCAN, unlike the real metal; the moments lower that metal by about 40 meV per Y atom), fcc Cu and diamond Si.", "Our list of phases has no other structure of this formula, so none was compared."], "structure": {"cell": {"a": 10.625, "b": 4.025, "c": 7.998, "beta": 100.43}, "sites": [["Y", "2a", 0, 0, 0], ["Y", "4i", 0.3375, 0, 0.3326], ["Cu", "4i", 0.389, 0, 0.7188], ["Si", "4i", 0.059, 0, 0.3871], ["Si", "4i", 0.2828, 0, 0.9403]], "relaxed_in": "r²SCAN", "before_relaxation": {"source": "a calculated one from the Alexandria database", "space_group": "C2/m", "cell": {"a": 10.631, "b": 4.043, "c": 8.032, "beta": 101.01}, "sites": [["Y", "2a", 0, 0, 0], ["Y", "4i", 0.338, 0, 0.3318], ["Cu", "4i", 0.3878, 0, 0.7176], ["Si", "4i", 0.0594, 0, 0.3882], ["Si", "4i", 0.2826, 0, 0.9404]]}}, "values": {"formation_energy_eV_per_atom": -0.794, "energy_above_hull_meV_per_atom": 0, "cohesive_energy_eV_per_atom": 5.11, "band_gap_eV": 0.0, "states_at_fermi_level_per_eV_per_atom": 0.4, "unenhanced_sommerfeld_coefficient_mJ_per_K2_per_mol_of_atoms": 0.94, "density_g_per_cm3": 5.0, "volume_Å3_per_atom": 18.69, "magnetic_order": "none", "dimensions_of_bonding": 3, "is_polar": false, "nearest_neighbours_Å": {"Cu–Si": 2.27, "Y–Cu": 3.01, "Y–Si": 3.03}, "neighbours": {"Y1": "8 Si (4 at 3.03, 2 at 3.05 and 2 at 3.13 Å) and 4 Cu at 3.09 Å", "Y2": "4 Cu (1 at 3.01, 1 at 3.04 and 2 at 3.11 Å) and 8 Si (7 at 3.07 and 1 at 3.09 Å)", "Cu": "3 Si (1 at 2.27 and 2 at 2.29 Å) and 6 Y at 3.01 to 3.11 Å", "Si1": "2 Cu at 2.29 Å, 1 Si at 2.38 Å and 6 Y (1 at 3.05 and 5 at 3.07 Å)", "Si2": "1 Cu at 2.27 Å, 2 Si at 2.39 Å and 6 Y at 3.03 to 3.13 Å"}, "shortest_distances_of_other_pairs_Å": {"Y–Y": 3.97}, "lowest_mixture_of_other_formulas": [{"formula": "Y2CuSi3", "space_group": "Fmmm", "share_of_atoms": 0.667, "formation_energy_eV_per_atom": -0.8, "structure_is_from": "OQMD"}, {"formula": "YCuSi", "space_group": "P6_3/mmc", "share_of_atoms": 0.333, "formation_energy_eV_per_atom": -0.736, "structure_is_from": "the Materials Project"}], "energy_above_that_mixture_meV_per_atom": -15}, "notes_on_the_results": {"notes": ["The relaxed crystal is itself among the listed phases, one from Alexandria.", "No lower state came from starting with parallel or opposed spins."]}, "run_times": {"relaxation_and_ground_state": ["The learned potential PET-MAD, first guess at the structure, which DFT may not use (9 atoms): 12 s on 4 vCPUs (AMD EPYC).", "r²SCAN single point, 5 runs (9 atoms): from 10 s (200 k-points, light settings) to 15 s (60 k-points, spin-polarised) on 4 vCPUs (AMD EPYC), summing to 59 s.", "r²SCAN single point, 10 runs: from 7 s (9 atoms, 200 k-points, spin-polarised, light settings) to 21 s (18 atoms, 120 k-points, spin-polarised, light settings) on 16 vCPUs (AMD EPYC), summing to 1.9 min.", "r²SCAN relaxation, 2 runs (9 atoms): 9 s (243 k-points, 5 steps) and 17 s (576 k-points, 4 steps) on 16 vCPUs (AMD EPYC).", "r²SCAN single point with band energies (9 atoms, 300 k-points, bands at 369 k-points): 14 s on 16 vCPUs (AMD EPYC).", "Together these used 47 vCPU-minutes."]}}